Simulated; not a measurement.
{"formula": "C21H15FO2", "space_group": "P2_1", "property": "Bader charges", "method": {"name": "r²SCAN+rVV10, with Bader's analysis of the density", "program": "our DFT code", "known_error": "In our tests on over 100 crystals, our DFT code's and VASP's mean charges of an element differed by 0.01 e in the median, and by about 0.3 e at most, in perchlorates, where our DFT code's match a calculation with all the electrons."}, "notes": ["Sites are numbered by element in the order of the structure's list, and are given only where an element's atoms differ by 0.05 e or more.", "A Bader charge is not an oxidation state: in a salt it's usually smaller, and in an alloy it also counts how the atoms share the space.", "Our own script averages the atoms' charges, and gives any maximum of the density on a bond between two like atoms of a non-metal or metalloid to those atoms.", "The remaining notes are on the crystal's structure and ground state.", "In a crystal of molecules, the gap in r²SCAN+rVV10 was typically 35 to 45% narrower than by G₀W₀ in our tests."], "structure": {"cell": {"a": 6.118, "b": 15.113, "c": 8.036, "beta": 96.58}, "sites": [["C", "2a", -0.013, 0, 0.2657], ["C", "2a", 0.0236, 0.7678, 0.7952], ["C", "2a", 0.0367, 0.3536, 0.2505], ["C", "2a", 0.0588, 0.5119, 0.9056], ["C", "2a", 0.0875, 0.049, -0.0043], ["C", "2a", 0.1082, 0.9006, 0.6616], ["C", "2a", 0.1922, 0.0277, 0.3407], ["C", "2a", 0.2202, 0.7294, 0.7554], ["C", "2a", 0.2115, 0.1669, 0.6247], ["C", "2a", 0.2629, 0.0129, 0.5252], ["C", "2a", 0.292, 0.0756, 0.0731], ["C", "2a", 0.2839, 0.2441, 0.7062], ["C", "2a", 0.3061, 0.8641, 0.6238], ["C", "2a", 0.344, 0.0652, 0.2445], ["C", "2a", 0.3638, 0.7771, 0.6691], ["C", "2a", 0.3555, 0.0958, 0.6132], ["C", "2a", 0.3545, 0.6827, 0.2383], ["C", "2a", 0.4209, 0.8363, 0.1327], ["C", "2a", 0.4203, 0.9319, 0.5407], ["C", "2a", 0.426, 0.6045, 0.3188], ["C", "2a", 0.4972, 0.7533, 0.2229], ["H", "2a", 0.0434, 0.0561, 0.8622], ["H", "2a", 0.0419, 0.1615, 0.5686], ["H", "2a", 0.0846, 0.2287, 0.136], ["H", "2a", 0.1349, 0.4717, 0.6622], ["H", "2a", 0.1885, 0.3828, 0.2201], ["H", "2a", 0.1705, 0.2989, 0.7128], ["H", "2a", 0.1836, 0.6889, 0.1857], ["H", "2a", 0.2574, 0.6621, 0.7948], ["H", "2a", 0.2426, 0.8436, 0.1247], ["H", "2a", 0.3102, 0.5511, 0.3295], ["H", "2a", 0.4099, 0.1044, -0.0021], ["H", "2a", 0.4644, 0.8359, 0.0043], ["H", "2a", 0.4978, 0.8944, 0.1943], ["H", "2a", 0.5167, 0.7491, 0.6365], ["H", "2a", 0.5036, 0.0848, 0.3056], ["O", "2a", 0.074, 0.9846, 0.6071], ["O", "2a", 0.4008, 0.4298, 0.5112], ["F", "2a", 0.2581, 0.4862, 0.9801]], "relaxed_in": "r²SCAN+rVV10", "starting_structure": "a measured one from the Crystallography Open Database"}, "values": {"mean_charges_e": {"C": 0.1, "H": 0.07, "O": -1.16, "F": -0.7}, "charges_of_unlike_sites_e": {"C1": -0.01, "C2": -0.03, "C3": 0.02, "C4": 0.44, "C5": 0.0, "C6": 0.5, "C7": -0.03, "C8": -0.02, "C9": -0.05, "C10": 0.42, "C11": -0.02, "C12": -0.04, "C13": -0.03, "C14": -0.02, "C15": -0.02, "C16": -0.03, "C17": -0.05, "C18": -0.02, "C19": 1.04, "C20": -0.04, "C21": -0.01, "H1": 0.1, "H2": 0.06, "H3": 0.07, "H4": 0.14, "H5": 0.09, "H6": 0.05, "H7": 0.04, "H8": 0.05, "H9": 0.01, "H10": 0.08, "H11": 0.08, "H12": 0.03, "H13": 0.05, "H14": 0.09, "H15": 0.06, "O1": -1.12, "O2": -1.2}, "mean_basin_volumes_Å3": {"C": 10.5, "H": 6.5, "O": 14.5, "F": 15.7}}, "ground_state": {"method": "r²SCAN+rVV10", "program": "our DFT code", "energy_above_hull_meV_per_atom": 212, "magnetic_order": "none"}, "notes_on_the_results": {"notes": ["The remaining notes are on the crystal's structure and ground state.", "Its volume ends 7% smaller than in the measured structure from which it began. The calculation leaves out thermal and zero-point expansion."]}, "run_times": {"this_property": ["Our DFT code, r²SCAN+rVV10 single point with Bader charges (78 atoms, 60 k-points): 71 s on 16 vCPUs (Intel Xeon)."]}}